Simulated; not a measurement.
{"formula": "TaCoRu2", "space_group": "P4/mmm", "property": "optical response and colour of a metal", "method": {"name": "r²SCAN", "program": "dft", "known_error": "In our tests on 21 metals, its reflectance near 633 nm missed the measured one by 4 percentage points in the median, but by 19 to 28 in copper, TiN and AuAl₂, and in an earlier test by 38 in VN."}, "notes": ["The spectrum is that of independent particles, without local fields or spin–orbit coupling. The free electrons' damping isn't calculated, but taken as 0.1 eV. The transitions between bands are smeared by 0.1 eV, and their lifetimes, which would smooth peaks and dips, are left out.", "A reflectance is a flat surface's at normal incidence, and the colour is that of its mirror reflection in daylight. They and ε are means over polarisations. The film is free-standing and has that mean ε, and the sunlight is AM1.5G. The sphere is far smaller than the wavelength, and a value for a range is a mean over photon energy. The dip is the lowest clear local minimum from 390 to 750 nm, and its place is only rough.", "These are the figures of the magnetic order that is given, and can change much with that order. The plasma energy and colour can be far off if the moments are false. Its magnetic order, with its orbitals, has less symmetry than the structure, and so adds to any difference between polarisations. Domains, or warmth, would average that part out.", "The lowest plasmon is taken as the first energy at which ε₁ rises through zero with an ε₂ under 2, or under 5 if that zero is sharp. The strongest peak of energy loss can lie far higher. Over 8 eV ε₁ often grazes zero, so the plasmon can be many eV wide, and another zero could have counted. Its energy hasn't been tested against measurement.", "The remaining notes are on the crystal's structure and ground state.", "r²SCAN puts the magnetic metals Cr, Fe and Co too low in energy beside many of their compounds, so one that has been made can seem unstable, most of all where that element is among its competing phases.", "r²SCAN can give a metal moments that are too large, or that the real one lacks, and can choose the wrong order."], "caution": "The crystal's structure or ground state is in some doubt; see the notes after the results.", "values": {"unscreened_plasma_energy_of_free_electrons_eV": 5.35, "polarisation_of_plasmon_and_onset": "along c", "lowest_plasmon_eV": 10.67, "interband_onset_eV": null, "reflectance_percent": {"450 nm": 62, "550 nm": 60, "633 nm": 59, "650 nm": 58}, "permittivity_at_633_nm": {"ε1": 4.0, "ε2": 31}, "dip_in_reflectance": {"wavelength_nm": 650, "reflectance_percent": 58}, "interband_ε2": {"0.5 eV": 115, "0.75 eV": 58, "1 eV": 47, "1.25 eV": 39, "1.5 eV": 31, "2 eV": 31, "3 eV": 27, "5 eV": 12}, "colour_CIELAB": {"L*": 82, "a*": 0, "b*": -1, "C*": 1}, "sunlight_absorbed_by_an_opaque_piece_percent": 35, "daylight_through_a_10_nm_film_percent": 13, "width_of_hyperbolic_range_eV": null, "absorption_of_a_small_sphere_in_water_um2_per_um3": {"400 to 700 nm": 8.4, "700 to 1350 nm": 3.9}, "mean_interband_ε2_from_800_to_2500_nm": 52}, "structure": {"cell": {"a": 3.845, "c": 3.732}, "sites": [["Ta", "1a", 0, 0, 0], ["Co", "1c", 0.5, 0.5, 0], ["Ru", "2e", 0, 0.5, 0.5]], "relaxed_in": "r²SCAN", "starting_structure": "a calculated one from the Alexandria database"}, "ground_state": {"method": "r²SCAN", "program": "dft", "energy_above_hull_meV_per_atom": 98, "magnetic_order": "antiferromagnetic"}, "notes_on_the_results": {"notes": ["The free electrons' plasma energy is 5.35 eV (5.1 across c and 5.9 along c). The plasmon is given for light polarised along c, where the crystal conducts best. That polarisation's ε₁ first rises through zero at 1.53 eV, but with an ε₂ of 30 that is too damped to count as a plasmon. The lowest zero that is sharp, or has little loss, is the plasmon at 10.67 eV.", "For light polarised along c, the ε₂ of the transitions between bands is already over 1 at 0.3 eV, the lowest energy that is looked at, so no onset is given. A clear window, in which it stays under 1 just above the plasmon, is looked for only where the plasmon lies under 5 eV.", "At 633 nm, by axis, ε is 1.7 + 33i across c and 8.7 + 27i along c. Depending on the polarisation, the reflectance runs from 55 to 62%, a contrast of 8 points by the unrounded values.", "The absorption of a small sphere of it in water has no strong, clear peak between 0.5 and 5 eV, but rises to 37 μm² per μm³ by 5 eV. The sphere's plasmon needs ε₁ near −3.5 and a small ε₂.", "From 1.92 eV to 2.48 eV, ε₁ is negative for one polarisation and positive for another, and that is the widest of several such stretches. But to count as hyperbolic it has to be larger in size than ε₂ in both, and no such range is 0.05 eV wide. Within that stretch it comes nearest at 2.32 eV, where ε is −2.0 + 29i across c and 11 + 34i along c.", "The order of its spins splits polarisations that the structure makes alike, so its contrast between polarisations and any hyperbolic range may owe something to that order, and aren't given as values.", "The remaining notes are on the crystal's structure and ground state.", "In its magnetic order, a distortion strains the crystal by up to 0.5%, which is averaged out in the structure that is given."]}, "run_times": {"this_property": ["r²SCAN single point with independent-particle optics (8 atoms, 1,872 k-points, 936-point k-mesh for the optics, 139 bands, k·p interpolation between the k-points, spin-polarised): 2.1 min on 16 vCPUs (AMD EPYC)."]}}